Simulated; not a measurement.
{"formula": "CrSeS", "space_group": "P6_3mc", "property": "Bader charges", "method": {"name": "r²SCAN+rVV10, with Bader's analysis of the density", "program": "our DFT code", "known_error": "In our tests on over 100 crystals, our DFT code's and VASP's mean charges of an element differed by 0.01 e in the median, and by about 0.3 e at most, in perchlorates, where our DFT code's match a calculation with all the electrons."}, "notes": ["A Bader charge is not an oxidation state: in a salt it's usually smaller, and in an alloy it also counts how the atoms share the space.", "Our own script averages the atoms' charges, and gives any maximum of the density on a bond between two like atoms of a non-metal or metalloid to those atoms.", "The remaining notes are on the crystal's structure and ground state.", "Without a U, the gap in r²SCAN+rVV10 of a compound with moments on an open d shell can be several times too narrow.", "r²SCAN+rVV10 can choose the wrong magnetic order, or give one to a crystal that really has none."], "caution": "The crystal's structure or ground state is in some doubt; see the notes after the results.", "structure": {"cell": {"a": 3.214, "c": 12.488}, "sites": [["Cr", "2a", 0, 0, 0], ["Se", "2b", "1/3", "2/3", 0.1298], ["S", "2b", "1/3", "2/3", 0.8878]], "relaxed_in": "r²SCAN+rVV10", "starting_structure": "a calculated one from the Open Quantum Materials Database"}, "values": {"mean_charges_e": {"Cr": 1.22, "Se": -0.5, "S": -0.71}, "mean_basin_volumes_Å3": {"Cr": 9.5, "Se": 24.1, "S": 22.3}}, "ground_state": {"method": "r²SCAN+rVV10", "program": "our DFT code", "energy_above_hull_meV_per_atom": 202, "magnetic_order": "antiferromagnetic", "kind_of_order_is_decided_in_this_method": false}, "notes_on_the_results": {"notes": ["The remaining notes are on the crystal's structure and ground state.", "The magnetic order is undecided, since the states that were compared may fill their orbitals differently.", "In its magnetic order, a distortion strains the crystal by up to 0.6%, which is averaged out in the structure that is given."]}, "run_times": {"this_property": ["Our DFT code, r²SCAN+rVV10 single point with Bader charges (24 atoms, 108 k-points, spin-polarised): 69 s on 16 vCPUs (AMD EPYC)."]}}